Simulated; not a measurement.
{"formula": "Cs2KAuO2", "space_group": "P4_2/mnm", "property": "Mössbauer parameters", "of": {"nucleus": "197Au"}, "method": {"name": "r²SCAN+rVV10", "program": "dft", "known_error": "Those of linear gold(I) were 11 to 38% too small, and those of square-planar gold(III) up to 1.9 mm/s off, most of all where the measured one is near zero."}, "notes": ["Spin–orbit coupling is left out, which can move the gradients at and beside Au. In our tests it moved some heavy elements' by next to nothing, and Bi's in Bi₂Se₃ by over half.", "The line was fitted to shifts from −1.47 to +2.45 mm/s, so one outside that range may be further off.", "The remaining notes are on the crystal's structure and ground state.", "In our tests on compounds of Rh, Ir, Pd, Pt or Au with oxygen or a halogen, the gap in r²SCAN+rVV10 was typically 30 to 50% narrower than HSE06's, which may itself be too wide."], "values": {"sites": {"Au": {"isomer_shift_mm_per_s": null, "quadrupole_splitting_mm_per_s": -6.27, "Vzz_1e21_V_per_m2": -59.1, "asymmetry": 0.01, "Vzz_axis": "at right angles to c (towards a neighbouring O)"}}}, "structure": {"cell": {"a": 6.37, "c": 7.76}, "sites": [["Cs", "4d", 0, 0.5, 0.25], ["K", "2a", 0, 0, 0], ["Au", "2b", 0, 0, 0.5], ["O", "4f", 0.2776, 0.2776, 0]], "relaxed_in": "r²SCAN+rVV10", "starting_structure": "a calculated one, made by putting other elements into a structure from the Materials Project or the Crystallography Open Database and relaxing it with the learned potential PET-OMat"}, "ground_state": {"method": "r²SCAN+rVV10", "program": "dft", "energy_above_hull_meV_per_atom": 39, "magnetic_order": "none"}, "notes_on_the_results": {"notes": ["The parameters are for atoms at rest. Velocities are for the γ ray of 77.3 keV. The splitting has the sign of eQVzz, for the ground level's tabulated quadrupole moment Q of +547 mb (Stone, IAEA, INDC(NDS)-0833, 2021).", "At Au the isomer shift comes out as +4.41 mm/s.", "By Löwdin's projections in the DFT code, Au's d orbitals hold 9.44 electrons, and dxy + dx²−y² − (dxz + dyz)/2 − dz² is +0.42, with z along the axis of Vzz. These counts move charge from anions to cations, so they compare only between sites with like neighbours, and to about 0.03 electron. A positive imbalance makes Vzz more positive, but uneven p orbitals, which aren't counted, often outweigh it.", "The isomer shift is against a source in Pt, from the density at the nucleus by a straight line that is fitted to the measured shifts of 12 sites. It misses those by nearly a fifth of their range, so the shift isn't given as a value."]}, "run_times": {"this_property": ["r²SCAN+rVV10 single point with electric field gradients (12 atoms, 128 k-points): 30 s on 4 vCPUs (Intel Xeon).", "r²SCAN+rVV10 single point (12 atoms, 128 k-points): 32 s on 4 vCPUs (Intel Xeon).", "Together these used 4.1 vCPU-minutes."]}}